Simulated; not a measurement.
{"formula": "Rb5LiO2Te", "space_group": "P4/mmm", "property": "point defect", "of": {"defect": "F on O's site"}, "method": {"name": "HSE06 supercell at one k-point, with the atoms held where r²SCAN+rVV10 left them after a search in PBEsol, and corrected for its size", "program": "VASP 6.6.1, with our DFT code for the band gap and the permittivities, and pydefect 0.10.1 for the correction"}, "notes": ["Charges from +1 to −1 were calculated, in a supercell of 54 atoms whose images lie 12.3 Å apart. There, at one mean-value k-point, away from Γ, VASP relaxed nine defect structures with PBEsol, and then, with r²SCAN+rVV10, the best at each charge that the defect held. A relaxation stops, often at its first step in the second functional, once it is predicted to gain under 4 meV more in the first or 8 meV in the second, and that gain is counted. One that runs out of steps may have up to 50 meV left. The size correction (after Kumagai and Oba) uses a static permittivity of 7.4 to 7.7 by axis.", "Only the nearest neighbours are listed, so longer bonds may be left out.", "The remaining notes are on the crystal's structure and ground state.", "Without spin–orbit coupling, a narrow gap in r²SCAN+rVV10 of a compound of Sb, Te, Hg or Tl can be too wide as well as too narrow."], "caution": "Some of these results are doubtful; see the notes after them.", "values": {"host_band_gap_eV": 1.95, "stable_charges": [1, 0], "transition_levels": [{"charges": "+1/0", "above_valence_band_eV": null, "below_conduction_band_eV": null}]}, "structure": {"cell": {"a": 5.541, "c": 9.422}, "sites": [["Rb", "1a", 0, 0, 0], ["Rb", "4i", 0, 0.5, 0.2624], ["Li", "1b", 0, 0, 0.5], ["O", "2g", 0, 0, 0.3127], ["Te", "1c", 0.5, 0.5, 0]], "relaxed_in": "r²SCAN+rVV10", "starting_structure": "a calculated one from the Alexandria database"}, "ground_state": {"method": "r²SCAN+rVV10", "program": "our DFT code", "energy_above_hull_meV_per_atom": 41, "magnetic_order": "none"}, "notes_on_the_results": {"notes": ["VASP then ran HSE06 on two of the defect's structures and on the perfect cell, with the atoms held. Those are the states that were stable in r²SCAN or might become so, and the hybrid hasn't tested any other charge. The valence-band top is the perfect cell's highest level, moved by r²SCAN's step from its k-point to the true top, and the gap of 2.0 eV is HSE06's by our DFT code. These values leave out spin–orbit coupling, which hardly changes the ground state's gap.", "A carrier is widely spread in the hybrid. In so small a cell its exchange with itself and the size correction then make its level too deep, so that isn't settled.", "As the Fermi level rises through the gap, the defect's charge goes from +1 to 0. (+1/0) isn't settled, and came out 1.71 eV above the valence-band top and 0.25 eV below the conduction-band bottom. No negative state was found to be stable in the gap.", "Counting from the valence-band top, the study from r²SCAN+rVV10's energies, in the same gap, has (+1/0) shallow, about 0.099 eV from the conduction-band bottom by a hydrogen-like model.", "At a charge of +1, it has 1 Li at 1.74 Å, where O had 1 Li at 1.77 Å. At a charge of 0, with one unpaired electron and 44% of the atoms' spin on eight Rb, it has 1 Li at 1.76 Å, where O had 1 Li at 1.77 Å.", "At a charge of 0 a carrier has a wide orbital, which in so small a cell gains up to 0.08 eV too much by exchange with itself, so it may be bound that much less.", "At a charge of −1 the extra electrons spread widely from each of the search's usual starting structures that settled in PBEsol, whose conduction band lies too low. So three distorted starting structures were relaxed again at a k-point where that band lies 0.52 eV higher. None gave a settled structure with those electrons localised in the gap. A DX centre isn't ruled out."], "on_the_method": {"known_error": "Twenty donors' levels were 0.13 eV from measured ones on average, but the eight deeper than 0.1 eV were 0.3 off and the worst 1.2."}}, "run_times": {"this_property": ["Our DFT code, r²SCAN single point, 2 runs (9 atoms): 4 s (36 k-points) and 12 s (128 k-points) on 4 vCPUs.", "Our DFT code, r²SCAN single point with band energies, 3 runs (9 atoms): from 4 s (36 k-points, bands at 13 k-points) to 14 s (64 k-points, bands at 4 k-points) on 4 vCPUs, summing to 32 s.", "Our DFT code, HSE06 single point with band energies (9 atoms, 75 k-points, bands at 1 k-point): 70 s on 16 vCPUs (Intel Xeon).", "Our DFT code, r²SCAN DFPT Γ-point phonons, permittivity and Born charges with their ground state (9 atoms, 72 k-points, further k-points of its own for the field's response): 58 s on 16 vCPUs (AMD EPYC).", "pydefect, finite-size charge corrections, 9 runs: 2 to 3 s each on 4 vCPUs (AMD EPYC), summing to 20 s.", "Its runs, timed or not, include those on the perfect crystal, and the semilocal search for the defect's structures."]}}